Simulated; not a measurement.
{"formula": "CdIn2TiO6", "space_group": "R3", "property": "orbital make-up of the electronic states", "method": {"name": "r²SCAN, with Löwdin's projections of the states", "program": "our DFT code", "known_error": "In our tests on 61 crystals, our DFT code and VASP agreed within 0.05 eV on a centre and 1 point on a share nine times in ten, but another choice of orbitals often changes a share by 10 to 60% of itself, and typically moves a centre by 0.1 eV, or by 0.3 for an early metal's d and 0.7 for a metal's p."}, "notes": ["Our DFT code projects the states on free atoms' orbitals, made orthogonal by Löwdin's method, and our own script averages over energy, so counts and shares are approximate.", "A shell's centre is the mean energy of the middle 80% of its filled states, over all its element's atoms, and its marks are the means around their 10% and 90% points. Its count includes its share of the bonds, so a formally empty shell has one too.", "What a shell has below the lowest energy that is counted, as in the 2s bands of N, O and F, is left out, so its count can be short.", "In our tests against measurement (in arXiv:1505.05245 and arXiv:2007.11150), r²SCAN put the d states of Zn and Cd 1.6 to 3.2 eV too high.", "Energies are from the valence-band top, and states are counted down to −12 eV, or −17 for Cd 4d and In 5s. A shell may have gaps between its marks, so its centre is a mean and needn't be a level. Weight in a distant band can pull a mark far out, and the centre too.", "The shares of the highest filled and the lowest empty state are means over any states that are degenerate with them. Those within 0.3 eV can differ, since a flatter band nearby can outweigh that state.", "These states are calculated without spin–orbit coupling, which would split In 5p.", "The remaining notes are on the crystal's structure and ground state.", "The gap in r²SCAN is typically 20 to 30% too narrow, by our tests."], "caution": "Some of these results are doubtful; see the notes after them.", "structure": {"cell": {"a": 5.431, "c": 14.451}, "sites": [["Cd", "3a", 0, 0, 0], ["In", "3a", 0, 0, 0.2214], ["In", "3a", 0, 0, 0.7255], ["Ti", "3a", 0, 0, 0.5148], ["O", "9b", 0.0284, 0.3389, 0.1233], ["O", "9b", 0.0641, 0.6827, 0.28]], "relaxed_in": "r²SCAN", "starting_structure": "a calculated one from the Alexandria database"}, "values": {"filled_shells": {"Cd 4d": {"electrons_per_atom": 9.9, "centre_eV": -6.4, "lower_mark_eV": -6.7, "upper_mark_eV": -4.4}, "In 5s": {"electrons_per_atom": 0.5, "centre_eV": -4.83, "lower_mark_eV": -6.5, "upper_mark_eV": -2.5}, "In 5p": {"electrons_per_atom": 0.7, "centre_eV": -3.26, "lower_mark_eV": -5.1, "upper_mark_eV": -1.5}, "Ti 3d": {"electrons_per_atom": 1.9, "centre_eV": -2.98, "lower_mark_eV": -4.9, "upper_mark_eV": -1.2}, "O 2p": {"electrons_per_atom": 5.0, "centre_eV": -2.16, "lower_mark_eV": -4.7, "upper_mark_eV": -0.5}}, "shares_within_0.3_eV_of_the_valence_band_top_percent": {"O 2p": 91, "Cd 4d": 5, "Ti 3d": 1, "In 5p": 1, "the rest": 3}, "shares_within_0.3_eV_of_the_conduction_band_bottom_percent": {"In 5s": 30, "O 2p": 13, "Ti 3d": 5, "In 5p": 2, "the rest": 49}, "shares_of_the_highest_filled_state_percent": {"O 2p": 91, "Cd 4d": 6, "the rest": 2}, "shares_of_the_lowest_empty_state_percent": {"In 5s": 33, "O 2p": 11, "Ti 3d": 1, "the rest": 55}}, "ground_state": {"method": "r²SCAN", "program": "our DFT code", "energy_above_hull_meV_per_atom": 54, "magnetic_order": "none"}, "notes_on_the_results": {"notes": ["The rest of the states lies in shells that aren't named, such as most elements' outer s, or in no orbital, as between the atoms. At the conduction-band bottom it is so large that the named shells are a poor description. Most metals' empty p shells aren't projected on, so their neighbours' counts and shares take in part of that weight."]}, "run_times": {"this_property": ["Our DFT code, r²SCAN single point with density of states (10 atoms, 6×6×6 k-mesh, 13×13×13 k-mesh for the density of states): 27 s on 16 vCPUs (Intel Xeon)."]}}